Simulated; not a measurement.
{"formula": "Sc2FeAl3", "space_group": "R-3m", "property": "relaxed structure and formation energy", "method": {"name": "r²SCAN", "program": "dft", "known_error": "On magnetic metals in our tests, it missed measured formation enthalpies by 0.08 eV per atom and volumes by 2% on average. Its competing phases and elements may have used any of our builds. Put on one zero, their energies agreed within 0.13 meV per atom in nine of ten, but about one magnetic run in fifty ended in another state."}, "notes": ["A learned potential took the relaxation's first steps, and DFT finished it. No distortion of lower symmetry was looked for, except any that an order of spins or orbitals brings, so the crystal may be unstable against one.", "The hull is built from a list of measured and predicted phases of these elements, in the same method. Most of those were relaxed by a learned potential and then loosely by DFT, which in a few left the potential's cell as it was.", "In our tests the cohesive energies of 22 transition metals missed by 0.4 eV per atom on average, and a compound carries its elements' errors in proportion.", "The states at the Fermi level are averaged over about 0.1 eV.", "The formation energy is relative to hcp Sc (ferromagnetic in r²SCAN, unlike the real metal; the moments lower that metal by about 40 meV per Sc atom), ferromagnetic bcc Fe and fcc Al.", "r²SCAN puts the magnetic metals Cr, Fe and Co too low in energy beside many of their compounds, so one that has been made can seem unstable, most of all where that element is among its competing phases. In our tests, the formation energies of CoSb, Co₂P, Zr₂Co, HfCo₂, FeGe, FeSi and Cr₃Si lay about 0.1 to 0.2 eV per atom above measured ones, but those of Pt's alloys with Cr or Fe (CrPt₃, FePt, FePt₃ and Fe₃Pt) lay about as far below.", "r²SCAN can give a metal moments that are too large, or that the real one lacks, and can choose the wrong order."], "caution": "Some of these results are doubtful; see the notes after them.", "structure": {"cell": {"a": 5.324, "c": 12.56}, "sites": [["Sc", "6c", 0, 0, 0.3734], ["Fe", "3a", 0, 0, 0], ["Al", "9d", 0.5, 0, 0.5]], "relaxed_in": "r²SCAN", "before_relaxation": {"source": "a calculated one from the Alexandria database", "space_group": "R-3m", "cell": {"a": 5.306, "c": 12.544}, "sites": [["Sc", "6c", 0, 0, 0.3729], ["Fe", "3a", 0, 0, 0], ["Al", "9d", 0.5, 0, 0.5]]}}, "values": {"formation_energy_eV_per_atom": -0.455, "energy_above_hull_meV_per_atom": 7, "cohesive_energy_eV_per_atom": 4.37, "band_gap_eV": 0.0, "states_at_fermi_level_per_eV_per_atom": 0.75, "unenhanced_sommerfeld_coefficient_mJ_per_K2_per_mol_of_atoms": 1.76, "density_g_per_cm3": 3.66, "volume_Å3_per_atom": 17.13, "magnetic_order": "ferromagnetic", "kind_of_order_is_decided_in_this_method": true, "net_moment_μB_per_formula_unit": 2.9, "dimensions_of_bonding": 3, "is_polar": false, "nearest_neighbours_Å": {"Fe–Al": 2.6, "Sc–Al": 3.02}, "neighbours": {"Sc": "9 Al (3 at 3.02 and 6 at 3.10 Å), 3 Fe at 3.11 Å and 4 Sc (1 at 3.18 and 3 at 3.23 Å)", "Fe": "6 Al at 2.60 Å and 6 Sc at 3.11 Å [icosahedron]", "Al": "2 Fe at 2.60 Å, 4 Al at 2.66 Å and 6 Sc (2 at 3.02 and 4 at 3.10 Å) [icosahedron]"}, "lowest_mixture_of_other_formulas": [{"formula": "Sc6Fe5Al7", "space_group": "P6_3/mcm", "share_of_atoms": 0.6, "formation_energy_eV_per_atom": -0.405, "structure_is_by_analogy": true}, {"formula": "ScAl2", "space_group": "Fd-3m", "share_of_atoms": 0.4, "formation_energy_eV_per_atom": -0.53, "structure_is_from": "the Materials Project"}], "energy_above_that_mixture_meV_per_atom": 1}, "notes_on_the_results": {"notes": ["The crystal lies 7 meV per atom above another structure of this formula, one built by analogy with a form of Sc₂RuAl₃, in space group P6_3/mmc. That structure has a formation energy of −0.461 eV per atom and 17.1 Å³ per atom, and is listed with 12 atoms in its primitive cell. On its own mesh of k-points, that structure's gap is zero in r²SCAN."]}, "run_times": {"relaxation_and_ground_state": ["The learned potential PET-OMat, first guess at the structure, which DFT may not use (6 atoms): 11 s on 4 vCPUs (AMD EPYC).", "r²SCAN single point, 6 runs: from 5 s (6 atoms, 448 k-points, light settings) to 35 s (6 atoms, 8×8×8 k-mesh, spin-polarised, light settings) on 4 vCPUs, summing to 1.8 min.", "r²SCAN single point, 5 runs (spin-polarised): from 5 s (12 atoms, 256 k-points, light settings) to 59 s (24 atoms, 240 k-points) on 16 vCPUs, summing to 1.7 min.", "r²SCAN relaxation, 4 runs (spin-polarised): from 9 s (6 atoms, 7×7×7 k-mesh, 5 steps) to 27 s (24 atoms, 98 k-points, 5 steps) on 16 vCPUs, summing to 70 s.", "r²SCAN single point with band energies (6 atoms, 1,024 k-points, bands at 247 k-points, spin-polarised): 11 s on 16 vCPUs (AMD EPYC).", "Together these used 56 vCPU-minutes."]}}